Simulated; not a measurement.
{"formula": "Zr5Ru6Zn", "space_group": "Immm", "property": "optical response and colour of a metal", "method": {"name": "r²SCAN", "program": "dft", "known_error": "In our tests on 21 metals, its reflectance near 633 nm missed the measured one by 4 percentage points in the median, but by 19 to 28 in copper, TiN and AuAl₂, and in an earlier test by 38 in VN."}, "notes": ["The spectrum is that of independent particles, without local fields or spin–orbit coupling. The free electrons' damping isn't calculated, but taken as 0.1 eV. The transitions between bands are smeared by 0.1 eV, and their lifetimes, which would smooth peaks and dips, are left out.", "A reflectance is a flat surface's at normal incidence, and the colour is that of its mirror reflection in daylight. They and ε are means over polarisations. The film is free-standing and has that mean ε, and the sunlight is AM1.5G. The sphere is far smaller than the wavelength, and a value for a range is a mean over photon energy. The dip is the lowest clear local minimum from 390 to 750 nm, and its place is only rough.", "The lowest plasmon is taken as the first energy at which ε₁ rises through zero with an ε₂ under 2, or under 5 if that zero is sharp. The strongest peak of energy loss can lie far higher. Over 8 eV ε₁ often grazes zero, so the plasmon can be many eV wide, and another zero could have counted. Its energy hasn't been tested against measurement."], "structure": {"cell": {"a": 4.538, "b": 6.471, "c": 13.599}, "sites": [["Zr", "2a", 0, 0, 0], ["Zr", "4i", 0, 0, 0.3453], ["Zr", "4j", 0.5, 0, 0.1699], ["Ru", "4h", 0, 0.2581, 0.5], ["Ru", "8l", 0, 0.2479, 0.1675], ["Zn", "2d", 0.5, 0, 0.5]], "relaxed_in": "r²SCAN", "starting_structure": "a guess, made by putting other elements into another crystal's structure, and relaxing or resizing it with learned potentials"}, "values": {"unscreened_plasma_energy_of_free_electrons_eV": 4.34, "least_unscreened_plasma_energy_over_polarisations_eV": 4.09, "polarisation_of_plasmon_and_onset": "along b", "lowest_plasmon_eV": 12.89, "interband_onset_eV": null, "reflectance_percent": {"450 nm": 51, "550 nm": 49, "633 nm": 50, "650 nm": 50}, "permittivity_at_633_nm": {"ε1": 9.2, "ε2": 21}, "dip_in_reflectance": {"wavelength_nm": 520, "reflectance_percent": 48}, "interband_ε2": {"0.5 eV": 35, "0.75 eV": 27, "1 eV": 24, "1.25 eV": 21, "1.5 eV": 26, "2 eV": 21, "3 eV": 24, "5 eV": 15}, "colour_CIELAB": {"L*": 75, "a*": 2, "b*": -2, "C*": 3}, "sunlight_absorbed_by_an_opaque_piece_percent": 46, "daylight_through_a_10_nm_film_percent": 21, "width_of_hyperbolic_range_eV": 0.0, "absorption_of_a_small_sphere_in_water_um2_per_um3": {"400 to 700 nm": 8.8, "700 to 1350 nm": 4.7}, "mean_interband_ε2_from_800_to_2500_nm": 26}, "ground_state": {"method": "r²SCAN", "program": "dft", "energy_above_hull_meV_per_atom": 0, "magnetic_order": "none"}, "notes_on_the_results": {"notes": ["The free electrons' plasma energy is 4.34 eV (4.2 along a, 4.7 along b and 4.1 along c). The plasmon is given for light polarised along b, where the crystal conducts best. That polarisation's ε₁ first rises through zero at 0.90 eV, but with an ε₂ of 27 that is too damped to count as a plasmon. The lowest zero that is sharp, or has little loss, is the plasmon at 12.89 eV.", "Up to 8 eV, the mean ε₂ of the transitions between bands has a local peak of 25 at 3.5 eV. For light polarised along b, the ε₂ of the transitions between bands is already over 1 at 0.3 eV, the lowest energy that is looked at, so no onset is given. A clear window, in which it stays under 1 just above the plasmon, is looked for only where the plasmon lies under 5 eV.", "The absorption of a small sphere of it in water has no strong, clear peak between 0.5 and 5 eV, but rises to 34 μm² per μm³ by 5 eV. The sphere's plasmon needs ε₁ near −3.5 and a small ε₂.", "From 0.84 eV to 0.97 eV, ε₁ is negative for one polarisation and positive for another, and that is the widest of several such stretches. But to count as hyperbolic it has to be larger in size than ε₂ in both, and no such range is 0.05 eV wide. Within that stretch it comes nearest at 0.92 eV, where ε is −3.0 + 24i along a, 0.75 + 28i along b and 3.6 + 27i along c."]}, "run_times": {"this_property": ["r²SCAN single point with independent-particle optics (12 atoms, 320 k-points, 160-point k-mesh for the optics, 200 bands, k·p interpolation between the k-points): 3.0 min on 4 vCPUs (AMD EPYC)."]}}